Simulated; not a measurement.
{"formula": "AgIn3Sb2Te2", "space_group": "P-4m2", "property": "surface energy and work function", "of": {"face": "(1 0 1)", "terminations": ["Sb, with In at 0.54 Å and Te at 1.06 Å beneath it as cut", "In, with Sb at 0.54 Å and Ag at 1.09 Å beneath it as cut"]}, "method": {"name": "r²SCAN+rVV10 on a slab", "program": "dft", "known_error": "In our r²SCAN tests, work functions were 0.2 eV too low on average and up to 0.7 (37 faces of 16 crystals), and five elements' mean surface energies within 21% of measurement; compounds' are untested."}, "notes": ["The surface stress is rough: in our test on one face of a metal, it went from 0.8 to 1.9 N/m with the mesh and the thickness.", "The cut breaks 3.2 In–Sb (2.81 to 2.82 Å), 1.6 Ag–Te (2.77 Å) and 1.6 In–Te (2.83 Å) bonds per nm², for the two new faces together.", "The slab's two sides differ, so its energy and stress are their means, and any pair of numbers is in the order of the terminations.", "The slab is bare and stoichiometric. A learned potential (PET-OMat) chose its cut and starting positions, from which r²SCAN+rVV10 relaxed it, with its middle held. A reconstruction may have been missed, and no other thickness was tried.", "The values leave out spin–orbit coupling.", "The remaining notes are on the crystal's structure and ground state.", "r²SCAN+rVV10 puts Cu's and Ag's filled d levels too high, so such a compound's gap is typically 0.6 to 1.1 eV too narrow, and can close."], "structure": {"cell": {"a": 4.579, "c": 13.006}, "sites": [["Ag", "1a", 0, 0, 0], ["In", "1d", 0, 0, 0.5], ["In", "2f", 0.5, 0.5, 0.2484], ["Sb", "2g", 0, 0.5, 0.3739], ["Te", "2g", 0, 0.5, 0.88]], "relaxed_in": "r²SCAN+rVV10", "starting_structure": "a calculated one, made by putting other elements into a structure from the Materials Project or the Crystallography Open Database and relaxing it with the learned potential PET-OMat", "slab": {"atoms": 24, "thickness_A": 13.0, "surface_cell": {"a": 4.58, "b": 13.79, "gamma": 90.0}}}, "values": {"mean_surface_energy_J_per_m2": 0.59, "work_function_eV": [5.32, 4.13], "mean_tensile_surface_stress_averaged_over_directions_N_per_m": 0.3, "outer_atoms_move_out_from_slab_middle_A": [{"Sb": 0.3}, {"In": -0.72}]}, "ground_state": {"method": "r²SCAN+rVV10", "program": "dft", "energy_above_hull_meV_per_atom": 12, "magnetic_order": "none"}, "notes_on_the_results": {"notes": ["Another cut of this face gives 0.6 J/m², as the mean of its two sides."]}, "run_times": {"this_property": ["The learned potential PET-OMat, first guess at the structure, which DFT may not use (8 atoms): 12 s on 4 vCPUs (AMD EPYC).", "The learned potential PET-OMat, screening and relaxations of candidate slabs, 3 runs (at most 112 atoms): from 30 s (1 face) to 3.8 min (14 faces) on 16 vCPUs (AMD EPYC), summing to 5.7 min.", "r²SCAN+rVV10 relaxation in a fixed cell (16 atoms, 36 k-points, cell with vacuum, 4 steps): 63 s on 4 vCPUs (Intel Xeon 6975P-C).", "r²SCAN+rVV10 relaxation in a fixed cell, 3 runs (24 atoms, 24 k-points, cell with vacuum): from 75 s (5 steps) to 2.5 min (10 steps) on 16 vCPUs (AMD EPYC), summing to 5.8 min.", "r²SCAN+rVV10 single point, 2 runs (16 atoms): 37 s (81 k-points, cell with vacuum) and 53 s (405 k-points) on 4 vCPUs (Intel Xeon 6975P-C).", "r²SCAN+rVV10 single point, 5 runs: from 29 s (8 atoms, 900 k-points) to 97 s (24 atoms, 48 k-points, cell with vacuum) on 16 vCPUs (AMD EPYC), summing to 5.2 min.", "r²SCAN+rVV10 single point with band energies (16 atoms, 81 k-points, bands at 10 k-points, cell with vacuum): 45 s on 4 vCPUs (Intel Xeon 6975P-C).", "Together these used 4.7 vCPU-hours.", "These runs were for 4 cuts of its faces together."]}}